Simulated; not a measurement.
{"title": "On CuCl₂(001), one Cu atom takes 1 CNCH₃", "sort": "ligand addition", "process": "A model of a step in thermal atomic layer etching. Materials and reagents are varied systematically, so this pair needn't be a known or workable etch.", "surface": "CuCl₂(001). The reacting atom is one of the top Cu atoms, chosen for its low coordination. It starts with 4 Cl as neighbours, of which no Cl is terminal.", "notation": "Each energy is that of its equation's right side less the left, so it's negative where energy is released. What isn't in square brackets is a gas.", "series": [{"series": "On chlorides, heavier halides and chlorinated surfaces, a metal atom takes 1 CNCH₃", "what_changes": "the surface", "here": "CuCl₂(001)"}, {"series": "On CuCl₂(001), one Cu atom takes 1 of a neutral base", "what_changes": "the ligand", "here": "CNCH₃"}, {"series": "On CuCl₂(001), one Cu atom takes one CNCH₃ after another", "what_changes": "their number", "here": 1}], "method": {"slab": "The slab was cut from the crystal, at r²SCAN+rVV10's lattice, as a stoichiometric and nonpolar one whose ending the learned potential PET-MAD chose. Both its sides were relaxed in r²SCAN+rVV10 before its lowest atoms were held. Its ions start in high spin, all parallel. The searches for lower electronic states keep that order, and no Hubbard U is used. For this record DFT relaxed all but the 30 held atoms of the slab's 90 (Cu₃₀Cl₆₀), in a periodic cell of 13.04 by 13.04 Å at 101° (1.67 nm²) that is 27.5 Å high.", "dft": "Plane-wave PAW DFT in our DFT code, with a cutoff of 570 eV (around which the plane waves fade out), the Γ point alone, Gaussian smearing of 0.02 eV and a dipole correction. Each gas is one molecule in a box, at the same cutoff. Structures were converged on r²SCAN+rVV10's own forces, to 0.03 eV/Å unless a doubt says otherwise, by our optimiser, in which a learned potential only chooses the next point. Each energy is then a single point with a search for lower electronic states, magnetic ones included. The values in HSE06-D3(BJ), rev-vdW-DF2 and RPBE are such single points on r²SCAN+rVV10's structures, and not those methods' own minima or saddles. RPBE has no dispersion term, so can put a state that dispersion binds, as it does a large adsorbed molecule, far too high.", "search": "Each changed surface was searched with the potential PET-MAD-S 1.6, learned from r²SCAN without spin, with D3(BJ) added, in 144 to 480 relaxations from random starts, short hot dynamics, ligands placed anew and hops of anions. The lowest forms were then annealed and ranked again by a second learned potential, for further starts. Only forms in which every ligand is whole and bonded to the reacting atom, and no other metal atom has moved by over 1.6 Å, were counted. Those counts include a deeper search, from new starts and with more moves of anions, for the surface without its Cu atom and 2 Cl. The vacancy was also searched without the limit on moves, which gained 0.1 eV at most. Molecules' shapes and spins were searched with the learned potential OrbMol-v2. DFT relaxed the lowest one or few of each, and its own lowest is given. A lower form may exist.", "crystal": "The bulk crystal is CuCl₂ in the space group C2/m, relaxed in r²SCAN+rVV10, with a 7×7×4 mesh of k-points. It starts as a ferromagnet, and its largest moment in μB ends at 0.7 in HSE06-D3(BJ), 0.5 in RPBE, 0.5 in rev-vdW-DF2 and 0.6 in r²SCAN+rVV10."}, "known_errors": ["This sort of step hasn't been checked against measurements on surfaces.", "A search with twice the effort and another seed led DFT to a form of one of the changed surfaces over 0.1 eV lower in 11 of 46 repeated cases (by up to 1.33 eV). Those repeats were made without any deeper search. On halides, slabs with 1.5 to 2.1 times the atoms changed 12 cases' energies by 0.076 eV on average (2.1% of their mean size), and by at most 0.22. VASP, on the same structures and where it found the same total moments, changed 26 cases' energies by 0.035 eV on average (1.3% of their mean size), and by at most 0.18. A finer k-mesh changed 24 cases' energies by 0.007 eV on average (0.2% of their mean size), and by at most 0.08.", "With two or more ligands on the atom, one search alone can miss a far lower form. ", "Molecules and crystals passed our check of the changes between like cases, against measured or tabulated enthalpies, which include the vibrations that these energies lack. r²SCAN+rVV10's mean errors, with their shares of the enthalpies' mean size, were 0.17 eV (5%) for 19 sublimations of halides, 0.10 eV (9%) for 13 gaseous dimers and adducts, 0.31 eV (33%) for 9 gas reactions that each exchange two to four F for Cl (half of it from InF₃ alone) and 0.33 eV (35%) for 4 reactions that form gaseous acetylacetonates. In the first two groups its values mostly lie above the enthalpies. On r²SCAN+rVV10's structures the four shares were 4, 8, 50 and 52% in HSE06-D3(BJ); 11, 10, 39 and 46% in rev-vdW-DF2; 43, 42, 41 and 53% in RPBE; 4, 5, 35 and 24% in ωB97M-V.", "Energies are electronic ones, extrapolated to no smearing, with no zero-point, thermal or entropy terms and no spin–orbit coupling. They hold for this slab and coverage, and the slab's size wasn't varied for this case.", "These are differences between minima. No barrier was calculated, nor any decomposition of the ligands, and each gas is the one written molecule, though some would condense or form larger ones."], "doubts": ["Some of these results are doubtful; see the notes after them."], "values": [{"quantity": "energy to take up the last ligand", "definition": "[the starting surface] + CNCH₃ → [the surface with 1 CNCH₃ on its Cu atom]", "eV": {"r²SCAN+rVV10": -0.3, "HSE06-D3(BJ)": 0.17, "rev-vdW-DF2": -1.22, "RPBE": -0.54}, "agreement": "The 3 methods with dispersion disagree on the sign, and span 1.39 eV, at least twice the size of r²SCAN+rVV10's value. RPBE, without dispersion, has the same sign as r²SCAN+rVV10."}, {"quantity": "energy for the atom to leave with its ligands", "definition": "[the surface with 1 CNCH₃ on its Cu atom] → [the surface without its Cu atom and 2 Cl] + CuCl₂(CNCH₃)", "eV": {"r²SCAN+rVV10": 2.44, "HSE06-D3(BJ)": 2.2, "rev-vdW-DF2": 2.8, "RPBE": 0.78}, "agreement": "The 3 methods with dispersion agree on the sign, and span 0.60 eV, or 25% of r²SCAN+rVV10's value. RPBE, without dispersion, has the same sign as r²SCAN+rVV10."}, {"quantity": "energy for the atom to leave as its plain halide", "definition": "[the starting surface] → [the surface without its Cu atom and 2 Cl] + CuCl₂", "eV": {"r²SCAN+rVV10": 3.57, "HSE06-D3(BJ)": 3.71, "rev-vdW-DF2": 2.79, "RPBE": 1.26}, "agreement": "The 3 methods with dispersion agree on the sign, and span 0.92 eV, or 26% of r²SCAN+rVV10's value. RPBE, without dispersion, has the same sign as r²SCAN+rVV10."}, {"quantity": "energy of the whole removal from this site", "definition": "[the starting surface] + CNCH₃ → [the surface without its Cu atom and 2 Cl] + CuCl₂(CNCH₃)", "eV": {"r²SCAN+rVV10": 2.14, "HSE06-D3(BJ)": 2.37, "rev-vdW-DF2": 1.57, "RPBE": 0.24}, "agreement": "The 3 methods with dispersion agree on the sign, and span 0.80 eV, or 37% of r²SCAN+rVV10's value. RPBE, without dispersion, has the same sign as r²SCAN+rVV10."}, {"quantity": "energy of the whole removal from the bulk crystal", "definition": "[one Cu atom's share of the bulk crystal] + CNCH₃ → CuCl₂(CNCH₃)", "eV": {"r²SCAN+rVV10": 0.59, "HSE06-D3(BJ)": 0.77, "rev-vdW-DF2": 0.35, "RPBE": -0.48}, "agreement": "The 3 methods with dispersion agree on the sign, and span 0.42 eV, or 71% of r²SCAN+rVV10's value. RPBE, without dispersion, has the opposite sign to r²SCAN+rVV10."}], "notes": ["In 3 of the slabs the program warned of a lower magnetic state than the order that is kept.", "For the surface with 1 CNCH₃ on its Cu atom, a form whose total moment is 30 μB larger lies only 0.19 eV higher in r²SCAN+rVV10. The other methods didn't calculate it.", "With 1 CNCH₃, the Cu atom has moved 2.1 Å from its site, and is already partly removed.", "In RPBE and rev-vdW-DF2 a slab has next to no gap where r²SCAN+rVV10 gives it one, so those values are less sure.", "HSE06-D3(BJ)'s values are less sure, since the program warned of the surface without its Cu atom and 2 Cl (lower energy magnetic state).", "rev-vdW-DF2's values are less sure, since the program warned of the starting surface, the surface without its Cu atom and 2 Cl and CuCl₂ (lower energy magnetic state, fractionally occupied shell).", "RPBE's values are less sure, since the program warned of the starting surface, the surface without its Cu atom and 2 Cl and CuCl₂ (lower energy magnetic state, changed orbitals)."], "states": {"about": "All of these are r²SCAN+rVV10's, unless a key names another method. An atom's number is its place in the cell, and a bonded neighbour is any atom within about 1.3 times the sum of the covalent radii. Atoms' moments are Hirshfeld's. A slab's gap and edges are those of the whole thin slab at its k-points, surface states and underside included, so they aren't the material's own. Where a molecule has no bound empty level, its LUMO is a state of its box. The dipole is the whole cell's, and is positive where its positive end is on top. Numbers differ from state to state. Positions are those of the reacting atom, its ligands and their bonded neighbours, or of the atoms around a vacancy, with the vacuum along +z.", "each": [{"state": "the starting surface", "formula": "Cu₃₀Cl₆₀", "bonded_neighbours_Å": {"Cu22": "Cl46 2.28, Cl54 2.28, Cl73 2.28, Cl81 2.28"}, "bonds_that_tie_it_to_the_surface_Å": {"Cu22": [2.28, 2.28, 2.28, 2.28]}, "bader_charges_e": {"Cu22": 1.01}, "moments_muB": {"cell": 30.0, "Cu22": 0.58, "sizes on the other Cu": "0.58 to 0.58"}, "gap_eV": {"r²SCAN+rVV10": 0.87, "HSE06-D3(BJ)": 2.53}, "band_edges_from_the_vacuum_eV": {"r²SCAN+rVV10": {"highest_filled": -7.12, "lowest_empty": -6.25}, "HSE06-D3(BJ)": {"highest_filled": -7.99, "lowest_empty": -5.46}}, "dipole_e_Å": 0.0, "positions_Å": "Cu22 5.84 7.99 13.11; Cl46 7.50 8.77 11.75; Cl54 5.40 6.21 11.75; Cl73 6.27 9.77 14.47; Cl81 4.18 7.21 14.47"}, {"state": "the surface with 1 CNCH₃ on its Cu atom", "formula": "Cu₃₀C₂H₃NCl₆₀", "other_starts_relaxed_by_dft_lie_higher_by_eV": [0.02, 0.19, 0.36], "bonded_neighbours_Å": {"Cu22": "C91 1.90, Cl81 2.21, Cl73 2.27, Cl55 2.34"}, "bonds_that_tie_it_to_the_surface_Å": {"Cu22": [2.21, 2.27, 2.34]}, "ligands'_bonds_to_metal_atoms_Å": ["CNCH₃: C91–Cu22 1.90"], "rise_from_its_starting_place_Å": 2.08, "bader_charges_e": {"Cu22": 0.96, "C91": 0.95, "sum over the ligands": 0.17}, "moments_muB": {"cell": 0.0, "Cu22": 0.46, "sizes on the other Cu": "0.50 to 0.57"}, "gap_eV": {"r²SCAN+rVV10": 0.2, "HSE06-D3(BJ)": 1.52}, "band_edges_from_the_vacuum_eV": {"r²SCAN+rVV10": {"highest_filled": -5.94, "lowest_empty": -5.74}, "HSE06-D3(BJ)": {"highest_filled": -6.68, "lowest_empty": -5.15}}, "dipole_e_Å": 1.22, "positions_Å": "Cu22 6.31 7.84 15.19; Cl55 7.88 6.26 14.49; Cl73 6.22 10.00 14.50; Cl81 4.29 7.13 14.65; C91 7.44 8.39 16.61; N92 8.25 8.90 17.24; C93 9.32 9.60 17.86; H94 9.57 10.46 17.24; H95 9.01 9.93 18.85; H96 10.18 8.94 17.93"}, {"state": "CNCH₃", "formula": "C₂H₃N", "bader_charges_e": {"C1": 0.94}}, {"state": "the surface without its Cu atom and 2 Cl", "formula": "Cu₂₉Cl₅₈", "other_starts_relaxed_by_dft_lie_higher_by_eV": [0.18, 0.59], "bonded_neighbours_Å": {"Cl53": "Cu24 2.13, Cu10 2.65", "Cl45": "Cu18 2.13, Cu6 2.65", "Cu24": "Cl53 2.13, Cl84 2.23, Cl61 2.26, Cl81 2.55", "Cu18": "Cl45 2.13, Cl69 2.23, Cl39 2.26, Cl70 2.55", "Cu10": "Cl54 2.27, Cl51 2.28, Cl62 2.29, Cl59 2.32, Cl53 2.65", "Cu6": "Cl54 2.27, Cl51 2.28, Cl46 2.29, Cl43 2.32, Cl45 2.65"}, "moments_muB": {"cell": 29.0, "sizes on the other Cu": "0.57 to 0.59"}, "gap_eV": {"r²SCAN+rVV10": 0.5, "HSE06-D3(BJ)": 2.05}, "dipole_e_Å": 0.07, "positions_Å": "Cu6 9.26 7.32 13.03; Cu10 7.19 4.78 13.03; Cu18 7.91 10.75 12.78; Cu24 3.55 5.42 12.78; Cl45 7.45 8.87 11.88; Cl53 5.30 6.25 11.88"}, {"state": "CuCl₂(CNCH₃)", "formula": "CuC₂H₃NCl₂", "bonded_neighbours_Å": {"Cu1": "C4 1.86, Cl3 2.11, Cl2 2.11"}, "bader_charges_e": {"Cu1": 0.94, "Cl2": -0.55, "Cl3": -0.55, "C4": 0.97}, "moments_muB": {"molecule": 1.0, "Cu1": 0.55, "Cl2": 0.18, "Cl3": 0.18}, "homo_lumo_gap_eV": {"r²SCAN+rVV10": 1.32, "HSE06-D3(BJ)": 2.9}, "positions_Å": "Cu1 9.49 9.57 8.00; Cl2 10.96 10.63 9.08; Cl3 8.73 9.15 6.08; C4 8.47 8.64 9.25; N5 7.84 8.07 10.03; C6 7.07 7.37 10.99; H7 6.03 7.32 10.65; H8 7.47 6.37 11.10; H9 7.12 7.90 11.94"}, {"state": "CuCl₂", "formula": "CuCl₂", "bonded_neighbours_Å": {"Cu1": "Cl2 2.03, Cl3 2.03"}, "bader_charges_e": {"Cu1": 0.87, "Cl3": -0.43}, "moments_muB": {"molecule": 1.0, "Cu1": 0.49, "Cl2": 0.26, "Cl3": 0.26}}]}, "notes_on_the_results": {"doubts": ["In the surface with 1 CNCH₃ on its Cu atom the moments of atoms far from the site differ from the starting surface's, and its energy includes that change.", "In the surface with 1 CNCH₃ on its Cu atom the gap has closed, or nearly, so electrons have probably moved in a way that this functional and cell describe poorly.", "The single point of the surface with 1 CNCH₃ on its Cu atom has a force of 0.13 eV/Å, where the run that made its structure had 0.02.", "The program warned of the electronic state or energy of the surface with 1 CNCH₃ on its Cu atom (changed order)."]}, "run_times": ["r²SCAN+rVV10 relaxation in our DFT code, with the learned potential PET-MAD choosing the steps, 13 runs (87 to 96 atoms): 189 to 1,051 s each on 16 vCPUs (AMD EPYC, AMD EPYC 9755, Intel Xeon).", "r²SCAN+rVV10 single point in our DFT code, with a search for lower electronic states, 13 runs (87 to 96 atoms): 120 to 480 s each on 16 vCPUs (AMD EPYC, Intel Xeon, Intel Xeon 6975P-C).", "search for low forms with the learned potential PET-MAD and D3(BJ), 5 runs (87 to 96 atoms): 949 to 1,837 s each on 16 vCPUs (AMD EPYC).", "search for low forms with the learned potential PET-MAD and D3(BJ) (90 atoms): 885 s on 32 vCPUs (Intel Xeon).", "rev-vdW-DF2 single point in our DFT code, with a search for lower electronic states, 4 runs (87 to 96 atoms): 92 to 283 s each on 16 vCPUs (AMD EPYC, Intel Xeon).", "RPBE single point in our DFT code, with a search for lower electronic states, 4 runs (87 to 96 atoms): 71 to 85 s each on 16 vCPUs (AMD EPYC).", "HSE06-D3(BJ) single point in our DFT code, with a search for lower electronic states, 3 runs (87 to 90 atoms): 19 to 24 s each on one H200.", "anneals by molecular dynamics, and relaxations with a learned potential, and not DFT, 3 runs (87 to 96 atoms): 73 to 106 s each on one shared H100.", "HSE06-D3(BJ) single point in our DFT code, with a search for lower electronic states (96 atoms): 20 s on one H100.", "search for a molecule's low forms with the learned potential OrbMol-v2, 3 runs (3 to 9 atoms): 11 to 21 s each on 8 vCPUs (AMD EPYC).", "r²SCAN+rVV10 relaxation of a molecule in our DFT code, with the learned potential OrbMol-v2 choosing the steps, 3 runs (3 to 9 atoms): 23 to 145 s each on 16 vCPUs (AMD EPYC).", "r²SCAN+rVV10 single point of a molecule in our DFT code, with a search for lower electronic states, 2 runs (3 to 6 atoms): 38 to 78 s each on 8 vCPUs (AMD EPYC).", "rev-vdW-DF2 single point of a molecule in our DFT code, with a search for lower electronic states, 2 runs (3 to 6 atoms): 28 to 66 s each on 8 vCPUs (AMD EPYC).", "RPBE single point of a molecule in our DFT code, with a search for lower electronic states, 2 runs (3 to 6 atoms): 14 to 74 s each on 8 vCPUs (AMD EPYC).", "HSE06-D3(BJ) single point of a molecule in our DFT code, with a search for lower electronic states (6 atoms): 60 s on 8 vCPUs (AMD EPYC).", "a run of our DFT code that needed more memory (6 atoms): 106 s on 8 vCPUs (AMD EPYC).", "ωB97M-V single point of a molecule in our DFT code, with a search for lower electronic states (6 atoms): 123 s on 16 vCPUs (AMD EPYC).", "r²SCAN+rVV10 single point of a molecule in our DFT code, with a search for lower electronic states (9 atoms): 120 s on 16 vCPUs (Intel Xeon).", "rev-vdW-DF2 single point of a molecule in our DFT code, with a search for lower electronic states (9 atoms): 66 s on 16 vCPUs (Intel Xeon).", "RPBE single point of a molecule in our DFT code, with a search for lower electronic states (9 atoms): 55 s on 16 vCPUs (Intel Xeon).", "HSE06-D3(BJ) single point of a molecule in our DFT code, with a search for lower electronic states (9 atoms): 13 s on one H100.", "ωB97M-V single point of a molecule in our DFT code, with a search for lower electronic states (9 atoms): 42 s on one H100.", "HSE06-D3(BJ) single point of a molecule in our DFT code, with a search for lower electronic states (3 atoms): 17 s on one H200.", "ωB97M-V single point of a molecule in our DFT code, with a search for lower electronic states (3 atoms): 19 s on one H200.", "r²SCAN+rVV10 single point of the bulk crystal in our DFT code, with a search for lower electronic states (3 atoms): 8 s on 16 vCPUs (AMD EPYC).", "rev-vdW-DF2 single point of the bulk crystal in our DFT code, with a search for lower electronic states (3 atoms): 7 s on 16 vCPUs (AMD EPYC).", "RPBE single point of the bulk crystal in our DFT code, with a search for lower electronic states (3 atoms): 7 s on 16 vCPUs (AMD EPYC).", "HSE06-D3(BJ) single point of the bulk crystal in our DFT code, with a search for lower electronic states (3 atoms): 12 s on one H100."]}